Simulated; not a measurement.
{"formula": "BaY4S6", "space_group": "Cmcm", "property": "Bader charges", "method": {"name": "r²SCAN, with Bader's analysis of the density", "program": "our DFT code", "known_error": "In our tests on over 100 crystals, our DFT code's and VASP's mean charges of an element differed by 0.01 e in the median, and by about 0.3 e at most, in perchlorates, where our DFT code's match a calculation with all the electrons."}, "notes": ["Sites are numbered by element in the order of the structure's list, and are given only where an element's atoms differ by 0.05 e or more.", "A Bader charge is not an oxidation state: in a salt it's usually smaller, and in an alloy it also counts how the atoms share the space.", "Our own script averages the atoms' charges, and gives any maximum of the density on a bond between two like atoms of a non-metal or metalloid to those atoms.", "Electrons between the atoms, as in an electride, count as an atom's unless the density has a maximum there."], "values": {"mean_charges_e": {"Ba": 1.48, "Y": 1.88, "S": -1.5}, "charges_of_unlike_sites_e": {"Y1": 1.94, "Y2": 1.83, "S1": -1.65, "S2": -1.36, "S3": -1.59, "S4": -1.42}, "mean_basin_volumes_Å3": {"Ba": 25.5, "Y": 15.1, "S": 29.8}}, "structure": {"cell": {"a": 3.987, "b": 13.022, "c": 20.404}, "sites": [["Ba", "4c", 0, 0.159, 0.25], ["Y", "8f", 0, 0.0952, 0.627], ["Y", "8f", 0, 0.3627, 0.5398], ["S", "4a", 0, 0, 0], ["S", "4c", 0, 0.8385, 0.25], ["S", "8f", 0, 0.2696, 0.0848], ["S", "8f", 0, 0.4602, 0.656]], "relaxed_in": "r²SCAN", "starting_structure": "a calculated one from the Alexandria database"}, "ground_state": {"method": "r²SCAN", "program": "our DFT code", "energy_above_hull_meV_per_atom": 25, "magnetic_order": "none"}, "run_times": {"this_property": ["Our DFT code, r²SCAN single point with Bader charges (22 atoms, 216 k-points): 24 s on 16 vCPUs (AMD EPYC)."]}}